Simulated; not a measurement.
{"formula": "Ba2CaIr", "space_group": "Immm", "property": "plasma frequency and Fermi velocity", "method": {"name": "r²SCAN+rVV10", "program": "The DFT code and BoltzTraP2 26.3.1", "known_error": "In our tests on 28 metals, its plasma frequencies missed the measured ones by 13% in the median and were mostly too high, most of all in the magnets Fe and FeSn, at 1.7 and 2.6 times the measured."}, "notes": ["BoltzTraP2 interpolated the bands from 598 irreducible k-points. The sums over the Fermi surface are at 300 K, without spin–orbit coupling. The plasma frequency is Drude's, unscreened. All electrons are taken to have one mean free path λ, which isn't calculated. Correlations that make electrons heavier are left out."], "values": {"plasma_frequency_eV": 2.26, "rms_fermi_velocity_1e5_m_per_s": 3.99, "resistivity_times_mean_free_path_1e-16_ohm_m2": 40.1, "lowest_plasma_frequency_eV": 2.1, "highest_plasma_frequency_eV": 2.54, "resistivity_times_mean_free_path_along_best_axis_1e-16_ohm_m2": 33.4, "resistivity_times_mean_free_path_along_worst_axis_1e-16_ohm_m2": 47.9}, "structure": {"cell": {"a": 4.52, "b": 5.678, "c": 13.158}, "sites": [["Ba", "4i", 0, 0, 0.3503], ["Ca", "2a", 0, 0, 0], ["Ir", "2d", 0.5, 0, 0.5]], "relaxed_in": "r²SCAN+rVV10", "starting_structure": "a calculated one from the Alexandria database"}, "ground_state": {"method": "r²SCAN+rVV10", "program": "dft", "energy_above_hull_meV_per_atom": 48, "magnetic_order": "none"}, "notes_on_the_results": {"notes": ["The plasma frequency is 2.54 eV along a, 2.11 along c and 2.10 along b, with a root mean square of 2.26. On their own k-mesh, these sums have 0.52 states per eV and atom at the Fermi level.", "The resistivity times λ is 33.4 × 10⁻¹⁶ Ω m² along a, 41.7 along c and 47.9 along b, with a harmonic mean of 40.1."]}, "run_times": {"this_property": ["r²SCAN+rVV10 single point with band energies (4 atoms, 243 k-points, bands at 93 k-points): 14 s on 4 vCPUs (AMD EPYC).", "r²SCAN+rVV10 single point with band energies, 4 runs (4 atoms, 243 k-points): from 5 s (bands at 320 k-points) to 10 s (bands at 598 k-points) on 16 vCPUs, summing to 31 s.", "BoltzTraP2, band interpolation and Boltzmann transport, 3 runs (4 atoms, 3 bands): from 3 s (93 irreducible k-points) to 4 s (598 irreducible k-points) on 4 vCPUs (AMD EPYC), summing to 10 s.", "Together these used 9.9 vCPU-minutes."]}}